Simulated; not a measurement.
{"property": "energy of a planar fault", "host": "ZnTe", "host_structure": "zinc-blende", "fault": "antiphase boundary on (1 1 0)", "condition": "−3% of normal strain", "series": ["The antiphase boundary on (1 1 0) in zinc-blende ZnTe, by normal strain"], "definition": "The energy is the excess over the perfect crystal, for each unit of the fault's area. The two elements change places across the boundary, so that as built like atoms bond, as many of each. As it relaxed, its two sides moved 0.5 Å sideways from the ideal structure's. The strain lies along the normal, with the plane's lattice held, and the crystal free to shear. Every functional's energy is at r²SCAN's constant normal stress, and counts the work done against that, which is most of the strain's effect, so their agreement on it says little.", "method": "r²SCAN, with plane waves and PAW, in a periodic cell of 56 atoms with no vacuum, and two boundaries in its 59 Å. Its structure was searched for in the unstrained neutral crystal. The learned potential PET-MAD relaxed 4 shaken starts, and 4 in cells doubled in the plane. r²SCAN relaxed the ideal structure, the potential's lowest and a shake of the best, with the atoms and the cell's third vector free. No atom was added or removed. The best was then shaken and relaxed again with the normal strain, so a quite different form that this favours would be missed. The plane waves faded out smoothly about a cutoff of 360 eV, with Gaussian smearing of 0.01 eV, and energies are taken to zero width. It was relaxed on 6×5×1 k-points, and its energy is on 11×8×1. The DFT code's search for lower electronic states ran on each final structure, and included magnetic ones. HSE06, PBEsol and LDA repeated it as single points on r²SCAN's structures, at 300, 300 and 300 eV. The structures were scaled by 0.992 for PBEsol and 0.981 for LDA, which brings the pure host to that functional's own volume. HSE06 took the coarser mesh, and its energies add r²SCAN's change from that to the finer one. TASK gave band edges alone. There is no spin–orbit coupling, and no vibration or temperature. Neighbours are listed out to 3.23 Å, or to 1.22 times the nearest one's distance if that is more.", "known_errors": "Boundaries of this sort haven't been checked against measurements. Cells half as long again moved 14 faults' energies by 1.2 mJ/m² (0.5%) on average, and at most by 9 (2.5%). A search with about three times the starts changed none of 19 boundaries drawn at random. The effect of strain or of carriers hasn't been checked against measurements.", "fault_energy_mJ_per_m2": {"r2SCAN": 1225, "HSE06": 1281, "PBEsol": 1113, "LDA": 1149}, "agreement": "The methods agree on the sign. They span 168, or 14% of their mean size.", "band_edges": {"about": "These are one-electron levels of the repeated cell, with no exciton. Each shift is from the perfect crystal's edge, aligned by the atoms' potentials midway between faults, and a narrowing over the gap means that the bands overlap. r²SCAN looked for the edges at the crystal's valleys and along lines of the plane's zone, and the other functionals took its best k-points, which are in the cell's first two reciprocal vectors. A share is a level's within 4 Å of a fault's middle, where 29% of the atoms lie. A level that the fault binds weakly or repels depends on the faults' spacing. A shift away from the gap comes from the repetition, and a lone fault has none. Against 12 measured falls of an exciton's energy at stacking faults, HSE06's narrowing had a median error of 23% (0.03 eV). It was within 15% for six of seven faults in 4H-SiC and 78% too large for the (4,1) fault, and 31 to 52% too small in GaN, ZnO and GaAs. Other boundaries' levels weren't checked. Cells half as long again moved five narrowings by 0.02 eV (14%) on average, and more than doubled 3C-SiC's, which is polar.", "HSE06": {"perfect_gap_eV": 2.243, "narrowing_eV": 1.035, "last_filled_level": {"shift_eV": 0.566, "share_near_a_fault": 0.66, "k_in_the_plane": [0.05, 0.0]}, "first_empty_level": {"shift_eV": -0.469, "share_near_a_fault": 0.69, "k_in_the_plane": [0.0, 0.0]}}, "r2SCAN": {"perfect_gap_eV": 1.799, "narrowing_eV": 0.979, "last_filled_level": {"shift_eV": 0.508, "share_near_a_fault": 0.63, "k_in_the_plane": [0.05, 0.0]}, "first_empty_level": {"shift_eV": -0.471, "share_near_a_fault": 0.7, "k_in_the_plane": [0.0, 0.0]}}, "TASK": {"perfect_gap_eV": 2.656, "narrowing_eV": 1.557, "last_filled_level": {"shift_eV": 0.641, "share_near_a_fault": 0.68, "k_in_the_plane": [0.0, 0.0]}, "first_empty_level": {"shift_eV": -0.916, "share_near_a_fault": 0.82, "k_in_the_plane": [0.0, 0.0]}}, "agreement_on_the_narrowing": "The methods agree on the sign. They span 0.578, or 49% of their mean size."}, "at_the_fault_r2SCAN": {"energy_for_each_cell_of_the_plane_meV": 2021.0, "area_of_that_cell_ang2": 26.43, "on_the_coarser_mesh_mJ_per_m2": 1224, "expansion_along_the_normal_ang": 0.11, "nearest_inequivalent_atoms": [{"element": "Zn", "height_ang": -5.33, "neighbours_ang": "1 Te at 2.598, 1 Te at 2.607, 2 Te at 2.630", "bader_charge_e": 0.59}, {"element": "Te", "height_ang": -5.27, "neighbours_ang": "1 Zn at 2.621, 3 Zn at 2.631", "bader_charge_e": -0.6}, {"element": "Te", "height_ang": -3.23, "neighbours_ang": "1 Zn at 2.598, 2 Zn at 2.614, 1 Zn at 2.654", "bader_charge_e": -0.6}, {"element": "Zn", "height_ang": -3.19, "neighbours_ang": "2 Te at 2.614, 1 Te at 2.633, 1 Te at 2.653", "bader_charge_e": 0.59}, {"element": "Te", "height_ang": -1.21, "neighbours_ang": "1 Zn at 2.653, 2 Zn at 2.726, 1 Te at 2.787", "bader_charge_e": -0.31}, {"element": "Zn", "height_ang": -0.89, "neighbours_ang": "1 Zn at 2.320, 1 Te at 2.654, 2 Te at 2.726", "bader_charge_e": 0.32}]}, "perfect_crystal_r2SCAN": {"space_group": "F-43m (216)", "unstrained_cell_to_which_the_indices_refer": {"a_ang": 6.114, "b_ang": 6.114, "c_ang": 6.114, "alpha": 90.0, "beta": 90.0, "gamma": 90.0}, "bulk_modulus_at_fixed_shape_and_sites_GPa": 50, "unstrained_gap_eV": 1.8, "stress_xx_yy_zz_GPa_tension_positive": [-0.7, -1.3, -2.9], "atoms": [{"element": "Zn", "neighbours_ang": "2 Te at 2.614, 2 Te at 2.629", "bader_charge_e": 0.6}, {"element": "Te", "neighbours_ang": "2 Zn at 2.614, 2 Zn at 2.629", "bader_charge_e": -0.6}]}, "structure_r2SCAN": {"space_group": "Pnnm (58)", "cell_ang": [[4.323, 0.0, 0.0], [0.0, 6.114, 0.0], [0.0, 0.0, 58.933]], "atoms_ang": ["Zn 2.161 3.326 0.934", "Te -0.001 4.822 0.952", "Zn -0.001 0.268 3.052", "Te 2.161 1.764 3.030", "Zn 2.161 3.327 5.121", "Te -0.001 4.823 5.152", "Zn -0.001 0.270 7.255", "Te 2.161 1.764 7.214", "Zn 2.161 3.331 9.298", "Te -0.001 4.826 9.363", "Zn -0.001 0.330 11.440", "Te 2.161 1.798 11.395", "Zn 2.161 3.042 13.739", "Te -0.001 4.671 13.414", "Te -0.001 -0.077 15.843", "Zn 2.161 1.552 15.517", "Te 2.161 2.796 17.862", "Zn -0.001 4.265 17.816", "Te -0.001 -0.232 19.894", "Zn 2.161 1.264 19.959", "Te 2.161 2.830 22.043", "Zn -0.001 4.324 22.001", "Te -0.001 -0.228 24.105", "Zn 2.161 1.268 24.135", "Te 2.161 2.831 26.226", "Zn -0.001 4.327 26.205", "Te -0.001 -0.227 28.305", "Zn 2.161 1.269 28.322", "Te 2.161 2.830 30.418", "Zn -0.001 4.326 30.401", "Te -0.001 -0.226 32.497", "Zn 2.161 1.270 32.518", "Te 2.161 2.829 34.618", "Zn -0.001 4.325 34.588", "Te -0.001 -0.227 36.680", "Zn 2.161 1.267 36.722", "Te 2.161 2.825 38.829", "Zn -0.001 4.321 38.764", "Te -0.001 -0.261 40.861", "Zn 2.161 1.207 40.907", "Te 2.161 2.980 42.880", "Zn -0.001 4.609 43.206", "Zn -0.001 -0.015 44.984", "Te 2.161 1.614 45.309", "Zn 2.161 3.387 47.283", "Te -0.001 4.855 47.328", "Zn -0.001 0.273 49.425", "Te 2.161 1.769 49.360", "Zn 2.161 3.327 51.468", "Te -0.001 4.821 51.509", "Zn -0.001 0.270 53.602", "Te 2.161 1.766 53.571", "Zn 2.161 3.325 55.671", "Te -0.001 4.821 55.693", "Zn -0.001 0.268 57.789", "Te 2.161 1.765 57.771"]}, "notes_on_the_results": {"doubts": ["This boundary is only metastable. In the neutral, unstrained crystal its r²SCAN energy exceeds that of two free faces on its plane."]}, "run_times": ["r²SCAN relaxation of the perfect crystal, in the DFT code (2 atoms): 9 s on 8 vCPUs (AMD EPYC).", "a search of a boundary's structures on the learned potential PET-MAD (56 atoms): 42 s on 16 vCPUs (AMD EPYC).", "r²SCAN relaxation of a fault, with single points of it and of the perfect crystal, in the DFT code (56 atoms): 2,103 s on 16 vCPUs (Intel Xeon).", "r²SCAN relaxation of a fault under its strain or carriers, with single points of it and of the perfect crystal, in the DFT code (56 atoms): 1,046 s on 16 vCPUs (Intel Xeon).", "HSE06 single points on r²SCAN's structures, in the DFT code (56 atoms): 933 s on 16 vCPUs (Intel Xeon).", "PBEsol search for the perfect crystal's volume, in the DFT code (2 atoms): 5 s on 8 vCPUs (AMD EPYC).", "PBEsol single points on r²SCAN's structures, in the DFT code (56 atoms): 307 s on 16 vCPUs (Intel Xeon).", "LDA search for the perfect crystal's volume, in the DFT code (2 atoms): 3 s on 8 vCPUs (AMD EPYC).", "LDA single points on r²SCAN's structures, in the DFT code (56 atoms): 279 s on 16 vCPUs (Intel Xeon).", "TASK single points on r²SCAN's structures, in the DFT code (56 atoms): 304 s on 32 vCPUs (AMD EPYC)."]}